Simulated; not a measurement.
{"formula": "AuGe", "space_group": "P6_3/mmc", "property": "orbital make-up of the electronic states", "method": {"name": "r²SCAN, with Löwdin's projections of the states", "program": "our DFT code", "known_error": "In our tests on 61 crystals, our DFT code and VASP agreed within 0.05 eV on a centre and 1 point on a share nine times in ten, but another choice of orbitals often changes a share by 10 to 60% of itself, and typically moves a centre by 0.1 eV, or by 0.3 for an early metal's d and 0.7 for a metal's p."}, "notes": ["Our DFT code projects the states on free atoms' orbitals, made orthogonal by Löwdin's method, and our own script averages over energy, so counts and shares are approximate.", "A shell's centre is the mean energy of the middle 80% of its filled states, over all its element's atoms, and its marks are the means around their 10% and 90% points. Its count includes its share of the bonds, so a formally empty shell has one too.", "Energies are from the Fermi level, and states are counted down to −12 eV, or −17 for Ge 4s and Ge 4p. A shell may have gaps between its marks, so its centre is a mean and needn't be a level. Weight in a distant band can pull a mark far out, and the centre too.", "Densities of states are of both spins, and are converged to about 5%, except beside narrow peaks and in dips. Those at the Fermi level are averaged over about 0.1 eV, so beside a steep edge they take in its tail.", "The rest of the states lies in shells that aren't named, such as most elements' outer s, or in no orbital, as between the atoms. Most metals' empty p shells aren't projected on, so their neighbours' counts and shares take in part of that weight.", "These states are calculated without spin–orbit coupling, which would split Au 5d."], "caution": "The crystal's structure or ground state is in some doubt; see the notes after the results.", "structure": {"cell": {"a": 4.03, "c": 5.584}, "sites": [["Au", "2a", 0, 0, 0], ["Ge", "2c", "1/3", "2/3", 0.25]], "relaxed_in": "r²SCAN", "starting_structure": "a calculated one from the Alexandria database"}, "values": {"filled_shells": {"Au 5d": {"electrons_per_atom": 9.5, "centre_eV": -5.31, "lower_mark_eV": -7.0, "upper_mark_eV": -3.6}, "Ge 4s": {"electrons_per_atom": 1.8, "centre_eV": -8.3, "lower_mark_eV": -10.8, "upper_mark_eV": -1.9}, "Ge 4p": {"electrons_per_atom": 2.7, "centre_eV": -3.73, "lower_mark_eV": -7.3, "upper_mark_eV": -0.7}}, "states_at_the_fermi_level_per_eV_per_atom": 0.32, "mean_states_per_eV_per_atom_in_ranges_from_the_fermi_level": {"−1.5 to 0 eV": 0.41, "−0.3 to 0 eV": 0.32, "0 to 0.3 eV": 0.36, "0 to 1.5 eV": 0.39}, "shares_at_the_fermi_level_percent": {"Ge 4p": 65, "Au 5d": 15, "Ge 4s": 11, "the rest": 9}, "states_at_the_fermi_level_per_eV_per_atom_of_its_element": {"Au 5d": 0.099, "Ge 4s": 0.07, "Ge 4p": 0.42}}, "ground_state": {"method": "r²SCAN", "program": "our DFT code", "energy_above_hull_meV_per_atom": 116, "magnetic_order": "none"}, "notes_on_the_results": {"notes": ["Within 1.5 eV of the Fermi level the density of states, per eV and atom and averaged over about 0.1 eV, is highest (0.67) at −1.40 eV. It stays above half of that from −2.08 to −0.78 eV, which reaches beyond those 1.5 eV. Within 1.5 eV of the Fermi level it is lowest (0.31) at −0.45 eV.", "The remaining notes are on the crystal's structure and ground state.", "The crystal's relaxation began in space group Pnma with 8 atoms in the primitive cell, and ended within 0.03 Å of the higher symmetry of space group P6_3/mmc.", "Started from a learned potential's guess instead, DFT relaxes the crystal into another form, with space group Pnma and 20.47 Å³ per atom, which is 14 meV per atom lower, and which the energy above the hull doesn't count."]}, "run_times": {"this_property": ["Our DFT code, r²SCAN single point with density of states (4 atoms, 700 k-points, 4,332-point k-mesh for the density of states): 17 s on 4 vCPUs (AMD EPYC)."]}}